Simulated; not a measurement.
{"formula": "K3Mn2S4", "space_group": "C2/c", "property": "Bader charges", "method": {"name": "r²SCAN+rVV10, with Bader's analysis of the density", "program": "our DFT code", "known_error": "In our tests on over 100 crystals, our DFT code's and VASP's mean charges of an element differed by 0.01 e in the median, and by about 0.3 e at most, in perchlorates, where our DFT code's match a calculation with all the electrons."}, "notes": ["Sites are numbered by element in the order of the structure's list, and are given only where an element's atoms differ by 0.05 e or more.", "A Bader charge is not an oxidation state: in a salt it's usually smaller, and in an alloy it also counts how the atoms share the space.", "Our own script averages the atoms' charges, and gives any maximum of the density on a bond between two like atoms of a non-metal or metalloid to those atoms.", "Electrons between the atoms, as in an electride, count as an atom's unless the density has a maximum there.", "The remaining notes are on the crystal's structure and ground state.", "r²SCAN+rVV10 can give a metal moments that are too large, or that the real one lacks, and can choose the wrong order."], "caution": "The crystal's structure or ground state is in some doubt; see the notes after the results.", "structure": {"cell": {"a": 13.733, "b": 10.281, "c": 6.468, "beta": 90.81}, "sites": [["K", "4e", 0, 0.1001, 0.25], ["K", "8f", 0.1146, 0.3659, 0.525], ["Mn", "8f", 0.2106, 0.1254, 0.9303], ["S", "8f", 0.125, 0.3174, 0.0124], ["S", "8f", 0.1681, 0.071, 0.5907]], "relaxed_in": "r²SCAN+rVV10", "starting_structure": "a calculated one from the Alexandria database"}, "values": {"mean_charges_e": {"K": 0.81, "Mn": 1.19, "S": -1.2}, "charges_of_unlike_sites_e": {"S1": -1.26, "S2": -1.14}, "mean_basin_volumes_Å3": {"K": 21.1, "Mn": 13.2, "S": 34.6}}, "ground_state": {"method": "r²SCAN+rVV10", "program": "our DFT code", "energy_above_hull_meV_per_atom": 14, "magnetic_order": "antiferromagnetic"}, "notes_on_the_results": {"notes": ["The remaining notes are on the crystal's structure and ground state.", "The ground state's bands, in r²SCAN+rVV10, touch or overlap only slightly, and that functional can close a real gap."]}, "run_times": {"this_property": ["Our DFT code, r²SCAN+rVV10 single point with Bader charges (18 atoms, 192 k-points, spin-polarised): 1.9 min on 16 vCPUs (Intel Xeon)."]}}